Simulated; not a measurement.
{"formula": "Tl3Cu2NiBr9", "space_group": "P-3m1", "property": "relaxed structure and formation energy", "method": {"name": "r²SCAN+U+rVV10 (U = 3 eV on Cu and 2.4 eV on Ni)", "program": "our DFT code", "known_error": "On oxides, oxysalts and halides of mono- and divalent Cu in our tests, each left out of the fit of its elements' energies, it missed measured formation enthalpies by 0.02 eV per atom on average. Its competing phases and elements may have used any of our builds. Put on one zero, their energies agreed within 0.13 meV per atom in nine of ten, but about one magnetic run in fifty ended in another state."}, "notes": ["A learned potential took the relaxation's first steps, and DFT finished it. No distortion of lower symmetry was looked for, except any that an order of spins or orbitals brings, so the crystal may be unstable against one.", "The values with spin–orbit coupling rest on a further run, with no atom moved and the spins started along c. All the others leave it out. In our tests on six compounds, our DFT code and VASP differed by 0.01 eV per atom on average in the coupling's effect on the formation energy.", "The hull is built from a list of measured and predicted phases of these elements, in the same method. Most of those were relaxed by a learned potential and then loosely by DFT, which in a few left the potential's cell as it was.", "The energies of the metals with a U, and of O₂, F₂ and Cl₂, each have a shift that is fitted to measured formation enthalpies.", "The states at the Fermi level are averaged over about 0.1 eV.", "A label such as Tl1 counts that element's sites, in the structure's order.", "Our list of phases has no other structure of this formula, so none was compared.", "r²SCAN+U+rVV10 can choose the wrong magnetic order, or give one to a crystal that really has none."], "caution": "Some of these results are doubtful; see the notes after them.", "values": {"formation_energy_eV_per_atom": -0.637, "energy_above_hull_meV_per_atom": 62, "band_gap_eV": 0.0, "states_at_fermi_level_per_eV_per_atom": 0.28, "unenhanced_sommerfeld_coefficient_mJ_per_K2_per_mol_of_atoms": 0.65, "density_g_per_cm3": 6.44, "volume_Å3_per_atom": 26.09, "magnetic_order": "ferrimagnetic", "kind_of_order_is_decided_in_this_method": true, "net_moment_μB_per_formula_unit": 0.04, "formation_energy_with_spin_orbit_eV_per_atom": -0.598, "band_gap_with_spin_orbit_eV": 0.0, "states_at_fermi_level_with_spin_orbit_per_eV_per_atom": 0.27, "dimensions_of_bonding": 3, "is_polar": false, "nearest_neighbours_Å": {"Ni–Br": 2.52, "Cu–Br": 2.53, "Tl–Br": 3.58}, "neighbours": {"Tl1": "12 Br (6 at 3.58 and 6 at 3.59 Å) [TlBr₁₂ cuboctahedron]", "Tl2": "12 Br (3 at 3.58 and 9 at 3.59 Å) [TlBr₁₂ cuboctahedron]", "Cu": "6 Br (3 at 2.53 and 3 at 2.57 Å) [CuBr₆ octahedron]", "Ni": "6 Br at 2.52 Å [NiBr₆ octahedron]", "Br1": "2 Cu at 2.53 Å (180° apart) and 4 Tl (2 at 3.58 and 2 at 3.59 Å)", "Br2": "1 Ni at 2.52 Å, 1 Cu at 2.57 Å (Ni–Br–Cu 180°) and 4 Tl (1 at 3.58 and 3 at 3.59 Å)"}, "lowest_mixture_of_other_formulas": [{"formula": "Tl2CuBr3", "space_group": "Pnnm", "share_of_atoms": 0.3, "formation_energy_eV_per_atom": -0.819, "structure_is_by_analogy": true}, {"formula": "CuBr2", "space_group": "C2/m", "share_of_atoms": 0.25, "formation_energy_eV_per_atom": -0.451, "structure_is_from": "the Materials Project"}, {"formula": "Tl2Br3", "space_group": "C2/c", "share_of_atoms": 0.25, "formation_energy_eV_per_atom": -0.826, "structure_is_from": "the Materials Project"}, {"formula": "NiBr2", "space_group": "R-3m", "share_of_atoms": 0.2, "formation_energy_eV_per_atom": -0.666, "structure_is_from": "the Materials Project"}], "energy_above_that_mixture_meV_per_atom": 62}, "structure": {"cell": {"a": 7.181, "c": 8.762}, "sites": [["Tl", "1a", 0, 0, 0], ["Tl", "2d", "1/3", "2/3", 0.3327], ["Cu", "2d", "1/3", "2/3", 0.8353], ["Ni", "1b", 0, 0, 0.5], ["Br", "3e", 0.5, 0, 0], ["Br", "6i", 0.1653, 0.8347, 0.6653]], "relaxed_in": "r²SCAN+U+rVV10 (U = 3 eV on Cu and 2.4 eV on Ni)", "before_relaxation": {"source": "a calculated one from the Alexandria database", "space_group": "P-3m1", "cell": {"a": 7.264, "c": 8.849}, "sites": [["Tl", "1a", 0, 0, 0], ["Tl", "2d", "1/3", "2/3", 0.3273], ["Cu", "2d", "1/3", "2/3", 0.8336], ["Ni", "1b", 0, 0, 0.5], ["Br", "3e", 0.5, 0, 0], ["Br", "6i", 0.1628, 0.8372, 0.6618]]}}, "notes_on_the_results": {"notes": ["Through its 12 Br, Tl1 shares faces with 6 Tl, 6 Cu and 2 Ni, and corners with 12 Tl. Through its 12 Br, Tl2 shares faces with 6 Tl, 5 Cu and 3 Ni, and corners with 12 Tl. Through its 6 Br, Cu shares faces with 8 Tl, and corners with 3 Cu (Cu–Br–Cu 180°) and 3 Ni. Through its 6 Br, Ni shares faces with 8 Tl, and corners with 6 Cu.", "The formation energy is relative to hcp Tl, Cu's fitted energy, Ni's fitted energy and solid Br₂.", "Occupations of the d shells' natural orbitals, out of 1 for each spin, with U = 3 eV on Cu and 2.4 eV on Ni: Cu, majority 1.00 × 3, 0.99 × 2 and minority 1.00 × 3, 0.84 × 2; Ni, majority 1.00 × 3, 0.97 × 2 and minority 1.00 × 3, 0.24 × 2.", "The electrons with a U may settle in several states, and this is the lowest that a search found in this cell.", "Its Fermi level lies about 1.1 eV below a gap of about 0.6 eV, with 2 holes between them for every 15 atoms.", "The crystal comes out as a metal with its U, which suits insulators: a U favours moments, and an order of charges or orbitals that would open a gap can be missed."]}, "run_times": {"relaxation_and_ground_state": ["The learned potential PET-OMat, first guess at the structure, which DFT may not use (15 atoms): 9 s on 4 vCPUs (Intel Xeon).", "Our DFT code, r²SCAN+U+rVV10 single point, 14 runs (15 atoms): from 6 s (4×4×4 k-mesh, light settings) to 29 s (36 k-points, spin-polarised) on 4 vCPUs (AMD EPYC), summing to 3.9 min.", "Our DFT code, r²SCAN+U+rVV10 single point, 13 runs (spin-polarised, light settings): from 8 s (15 atoms, 4×4×4 k-mesh) to 68 s (60 atoms, 16 k-points) on 16 vCPUs (Intel Xeon), summing to 5.2 min.", "Our DFT code, r²SCAN+U+rVV10 search for the lowest filling of the orbitals, 2 runs (15 atoms, 9 k-points, spin-polarised, light settings): 19 to 20 s each on 4 vCPUs (AMD EPYC).", "Our DFT code, r²SCAN+U+rVV10 relaxation, 5 runs (spin-polarised): from 22 s (15 atoms, 288 k-points, 2 steps) to 5.3 min (60 atoms, 96 k-points, 5 steps) on 16 vCPUs (Intel Xeon), summing to 8.7 min.", "Our DFT code, r²SCAN+U+rVV10 single point with band energies, 3 runs (15 atoms, 384 k-points, spin-polarised): from 28 s (bands at 22 k-points) to 44 s (bands at 74 k-points) on 16 vCPUs (Intel Xeon), summing to 1.7 min.", "Our DFT code, r²SCAN+U+rVV10 single point with density of states (15 atoms, 4×4×4 k-mesh, 8×8×8 k-mesh for the density of states, spin-polarised): 22 s on 16 vCPUs (Intel Xeon).", "Our DFT code, r²SCAN+U+rVV10+SOC single point with density of states (15 atoms, 4×4×4 k-mesh, 8×8×8 k-mesh for the density of states): 51 s on 16 vCPUs (Intel Xeon).", "Together these used 4.8 vCPU-hours."]}}